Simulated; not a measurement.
{"material": "amorphous Mg₀.₆Al₀.₄O₁.₂ on monolayer MoS₂", "family": "amorphous insulators on monolayer channels", "design": {"channel": "MoS2", "host": "Mg", "guest": "Al", "share": 0.4, "nitrogen": 0}, "what": "one cell of amorphous Mg₀.₆Al₀.₄O₁.₂", "formula": "Al24Mg36O72", "method": "Quenched from the melt with the learned potential PET-MAD, which also gave the vibrations, and relaxed with its cell in r²SCAN (our DFT code). The gap with vibrations is from one snapshot, so its difference from the gap at rest is noisy. A gap is at Γ. It passes over one filled level for every 20 anions, and up to as many empty ones that are spread over fewer than ten atoms. The optical permittivity is from r²SCAN in VASP.", "check_against_measurements": {"summary": "This method failed its check, against 20 barriers for holes by photoemission on MoS₂ and WS₂ of one or more layers. A change of insulator was 1.31 eV off (root mean square), where 0.5 was allowed and predicting no change gives 1.28. The values were 1.0 eV off, and the worst, one each of TiO₂ and ZnO, 2.5 eV. Three changes of channel on silica were 0.95 eV off, against 0.57. Six conduction edges by internal photoemission were from 0.4 eV too low to 1.4 eV too high. These figures are from before hydrogen was tethered to the anions in the melt. The channel's gap, which the barrier for electrons subtracts, is unchecked, as are the density, the permittivity and the bonds.", "properties": {}}, "caveats": ["By our own rule, a cell is partly crystallised if its cations' strongest Bragg peak is over half a perfect crystal's. Glassy ones have 0.15 to 0.4 of it, and some lie between.", "The hybrid's gaps of these glasses can miss those of real films by about 2 eV either way. Silica's is 9.9 eV against a measured 8.9 (Afanas'ev and Stesmans, 2000)."], "quench_ps": 14.4, "partly_crystallised": false, "density_g_cm3": 2.761, "optical_permittivity_zz": 2.678, "gap_ev": {"r2scan": 3.643, "hse06": 4.678, "dielectric_dependent_pbe0": 6.599, "dielectric_dependent_pbe0_with_vibrations": 6.393}, "cations": {"Al": {"anions_around": 4.0, "median_bond_angstrom": 1.766}, "Mg": {"anions_around": 4.528, "median_bond_angstrom": 2.019}}, "largest_force_left_ev_angstrom": 0.028, "structure_from_learned_potential": {"lattice_angstrom": [[11.729, 0.0, 0.0], [0.0, 11.729, 0.0], [0.0, 0.0, 11.729]], "sites_fractional": [["Al", 0.6668, 0.9713, 0.248], ["Al", 0.9891, 0.256, 0.8691], ["Mg", 0.8958, 0.7103, 0.8466], ["O", 0.2926, 0.714, 0.0303], ["O", 0.7872, 0.1635, 0.0904], ["Al", 0.8142, 0.2517, 0.7413], ["Mg", 0.4343, 0.1533, 0.8355], ["Al", 0.299, 0.9642, 0.8658], ["Mg", 0.1817, 0.3448, 0.6364], ["O", 0.3189, 0.8671, 0.3799], ["O", 0.1365, 0.6454, 0.7938], ["Al", 0.6426, 0.1953, 0.1208], ["O", 0.3411, 0.1228, 0.3028], ["O", 0.5323, 0.2012, 0.6889], ["O", 0.3811, 0.9175, 0.1529], ["O", 0.4679, 0.4157, 0.8109], ["O", 0.1767, 0.0011, 0.2146], ["O", 0.6043, 0.9496, 0.7239], ["Mg", 0.3701, 0.3226, 0.0883], ["Mg", 0.8602, 0.5109, 0.2557], ["Al", 0.2919, 0.8351, 0.6314], ["O", 0.7667, 0.3682, 0.6651], ["Mg", 0.6432, 0.5798, 0.161], ["O", 0.8471, 0.7898, 0.7032], ["O", 0.0038, 0.9, 0.373], ["Al", 0.4383, 0.2126, 0.5678], ["Mg", 0.1468, 0.7417, 0.9236], ["O", 0.956, 0.4713, 0.4311], ["O", 0.425, 0.0172, 0.9354], ["Mg", 0.2361, 0.0811, 0.6315], ["O", 0.1832, 0.9311, 0.616], ["Mg", 0.0293, 0.7361, 0.3438], ["O", 0.6603, 0.4984, 0.8082], ["Al", 0.2081, 0.6039, 0.6732], ["Mg", 0.0064, 0.6826, 0.109], ["Mg", 0.5898, 0.3697, 0.703], ["Mg", 0.2333, 0.8551, 0.1026], ["Mg", 0.0038, 0.3122, 0.3509], ["O", 0.1953, 0.3823, 0.8014], ["O", 0.905, 0.6821, 0.2462], ["Al", 0.6379, 0.0837, 0.6606], ["Al", 0.0478, 0.5695, 0.4952], ["O", 0.6328, 0.2119, 0.2675], ["O", 0.785, 0.803, 0.4512], ["Mg", 0.6659, 0.5383, 0.4723], ["Al", 0.8431, 0.7244, 0.5707], ["O", 0.1835, 0.9135, 0.9483], ["O", 0.1363, 0.6165, 0.3826], ["O", 0.5565, 0.9729, 0.3471], ["Mg", 0.1769, 0.1708, 0.2395], ["Mg", 0.8255, 0.976, 0.4601], ["Mg", 0.7895, 0.1236, 0.93], ["O", 0.1043, 0.791, 0.1925], ["Al", 0.3136, 0.9752, 0.2766], ["Mg", 0.0788, 0.5022, 0.8678], ["Al", 0.3932, 0.5229, 0.273], ["O", 0.9806, 0.7842, 0.9739], ["Al", 0.7836, 0.5129, 0.7295], ["O", 0.7089, 0.6081, 0.323], ["O", 0.7358, 0.1297, 0.7639], ["Mg", 0.8543, 0.4377, 0.9728], ["O", 0.7518, 0.7645, 0.9199], ["O", 0.3895, 0.0737, 0.5556], ["Al", 0.05, 0.9257, 0.2346], ["O", 0.5959, 0.0411, 0.1226], ["O", 0.9446, 0.0198, 0.5699], ["Mg", 0.7595, 0.8965, 0.7965], ["O", 0.4903, 0.6182, 0.2209], ["O", 0.3491, 0.5555, 0.6764], ["Al", 0.4974, 0.8434, 0.7226], ["Al", 0.3309, 0.3924, 0.8659], ["O", 0.3587, 0.2592, 0.9292], ["Mg", 0.2818, 0.7006, 0.4179], ["Al", 0.4883, 0.9554, 0.0547], ["O", 0.0146, 0.3734, 0.9571], ["O", 0.9976, 0.1901, 0.2268], ["O", 0.7129, 0.3839, 0.4128], ["Mg", 0.0544, 0.3162, 0.1085], ["O", 0.1734, 0.3179, 0.3418], ["O", 0.9049, 0.2386, 0.4751], ["O", 0.5462, 0.4879, 0.5855], ["O", 0.2637, 0.5432, 0.2035], ["Mg", 0.575, 0.3501, 0.3297], ["O", 0.9473, 0.9738, 0.1327], ["O", 0.5416, 0.8244, 0.0125], ["O", 0.4393, 0.8238, 0.5861], ["O", 0.3427, 0.3355, 0.5701], ["O", 0.9602, 0.2333, 0.7166], ["O", 0.4264, 0.3772, 0.2521], ["Mg", 0.5729, 0.4419, 0.9488], ["Mg", 0.7428, 0.1996, 0.406], ["O", 0.2278, 0.7149, 0.5757], ["O", 0.3709, 0.5444, 0.4221], ["Mg", 0.3314, 0.2882, 0.3735], ["Mg", 0.0139, 0.9717, 0.9606], ["Mg", 0.2108, 0.186, 0.9426], ["O", 0.5686, 0.2957, 0.0411], ["O", 0.4936, 0.2541, 0.4386], ["O", 0.7834, 0.5835, 0.5931], ["Mg", 0.1412, 0.4777, 0.2889], ["Mg", 0.8427, 0.3904, 0.5142], ["O", 0.6967, 0.0871, 0.5259], ["O", 0.1241, 0.4998, 0.602], ["O", 0.8456, 0.9742, 0.918], ["O", 0.7914, 0.0513, 0.303], ["O", 0.8342, 0.2827, 0.8867], ["Mg", 0.4488, 0.707, 0.0886], ["O", 0.2103, 0.2532, 0.0998], ["Mg", 0.4499, 0.9325, 0.4669], ["Mg", 0.5044, 0.1272, 0.3328], ["O", 0.2733, 0.0947, 0.7958], ["Al", 0.7788, 0.7411, 0.31], ["Al", 0.6116, 0.7211, 0.9275], ["O", 0.7311, 0.8414, 0.2048], ["O", 0.0486, 0.1376, 0.9308], ["Mg", 0.5055, 0.5701, 0.7438], ["O", 0.1334, 0.1966, 0.5776], ["O", 0.7747, 0.4936, 0.106], ["Al", 0.9892, 0.1606, 0.5781], ["O", 0.3508, 0.8584, 0.7734], ["Al", 0.3984, 0.4803, 0.5558], ["Al", 0.2464, 0.5735, 0.0597], ["Mg", 0.0457, 0.8908, 0.5394], ["O", 0.0009, 0.4292, 0.2149], ["O", 0.3315, 0.4702, 0.9951], ["Al", 0.884, 0.1017, 0.1887], ["O", 0.5674, 0.6019, 0.0067], ["O", 0.9847, 0.7067, 0.5207], ["O", 0.5511, 0.7225, 0.7888], ["O", 0.1051, 0.5869, 0.0157], ["O", 0.8957, 0.5389, 0.8267], ["Mg", 0.8273, 0.8591, 0.0435]]}, "structure_after_r2scan": {"lattice_angstrom": [[11.998, -0.026, 0.019], [-0.026, 11.569, 0.02], [0.019, 0.02, 11.59]], "sites_fractional": [["Al", 0.6656, 0.965, 0.251], ["Al", 0.9826, 0.2548, 0.8678], ["Mg", 0.8901, 0.715, 0.8447], ["O", 0.2854, 0.7206, 0.036], ["O", 0.7969, 0.1628, 0.0949], ["Al", 0.8171, 0.2481, 0.7335], ["Mg", 0.4759, 0.1839, 0.8866], ["Al", 0.3051, 0.9814, 0.8685], ["Mg", 0.1872, 0.3399, 0.6416], ["O", 0.3165, 0.8695, 0.3829], ["O", 0.1499, 0.641, 0.8022], ["Al", 0.6526, 0.1808, 0.1123], ["O", 0.3368, 0.1273, 0.3043], ["O", 0.5407, 0.2017, 0.686], ["O", 0.3784, 0.9288, 0.1544], ["O", 0.478, 0.4014, 0.8181], ["O", 0.176, 0.0028, 0.216], ["O", 0.6062, 0.9485, 0.724], ["Mg", 0.3246, 0.3524, 0.1078], ["Mg", 0.8466, 0.5035, 0.2409], ["Al", 0.2952, 0.8414, 0.6346], ["O", 0.7682, 0.3668, 0.6591], ["Mg", 0.6353, 0.5836, 0.156], ["O", 0.8462, 0.7944, 0.7], ["O", 0.0075, 0.8986, 0.376], ["Al", 0.4417, 0.2078, 0.5716], ["Mg", 0.1467, 0.7534, 0.9204], ["O", 0.9699, 0.4627, 0.4437], ["O", 0.4323, 0.0253, 0.9391], ["Mg", 0.2357, 0.0846, 0.6382], ["O", 0.1826, 0.9316, 0.6221], ["Mg", 0.027, 0.7323, 0.3446], ["O", 0.6627, 0.4971, 0.8005], ["Al", 0.2194, 0.6023, 0.68], ["Mg", 0.0036, 0.6933, 0.1051], ["Mg", 0.596, 0.3665, 0.697], ["Mg", 0.2332, 0.8655, 0.1028], ["Mg", 0.0049, 0.306, 0.3576], ["O", 0.2057, 0.3686, 0.812], ["O", 0.9039, 0.6764, 0.2425], ["Al", 0.6381, 0.0831, 0.6584], ["Al", 0.0562, 0.5668, 0.5031], ["O", 0.6235, 0.2193, 0.252], ["O", 0.7911, 0.7995, 0.4468], ["Mg", 0.6664, 0.5389, 0.4692], ["Al", 0.8474, 0.7237, 0.5687], ["O", 0.1876, 0.9228, 0.947], ["O", 0.1374, 0.616, 0.3835], ["O", 0.5539, 0.9747, 0.3457], ["Mg", 0.1724, 0.1739, 0.239], ["Mg", 0.8266, 0.9773, 0.4652], ["Mg", 0.7697, 0.134, 0.9291], ["O", 0.104, 0.7913, 0.1918], ["Al", 0.3094, 0.9792, 0.2792], ["Mg", 0.0926, 0.4981, 0.8751], ["Al", 0.3878, 0.5219, 0.276], ["O", 0.9807, 0.7914, 0.9658], ["Al", 0.7843, 0.5127, 0.7233], ["O", 0.7066, 0.6052, 0.3136], ["O", 0.7414, 0.1239, 0.7563], ["Mg", 0.8544, 0.441, 0.9625], ["O", 0.7497, 0.7685, 0.9214], ["O", 0.3847, 0.0716, 0.5591], ["Al", 0.0519, 0.9268, 0.2366], ["O", 0.6036, 0.0302, 0.1206], ["O", 0.9452, 0.0167, 0.5753], ["Mg", 0.7637, 0.9095, 0.7911], ["O", 0.4825, 0.6128, 0.2125], ["O", 0.3549, 0.5464, 0.6856], ["Al", 0.4968, 0.8469, 0.7244], ["Al", 0.3407, 0.3943, 0.8725], ["O", 0.3628, 0.2714, 0.9618], ["Mg", 0.2794, 0.7033, 0.4217], ["Al", 0.488, 0.9517, 0.057], ["O", 0.0083, 0.3762, 0.953], ["O", 0.9971, 0.1809, 0.2351], ["O", 0.7146, 0.3825, 0.4069], ["Mg", 0.0337, 0.3063, 0.1068], ["O", 0.1719, 0.3176, 0.343], ["O", 0.901, 0.2324, 0.4756], ["O", 0.5459, 0.4852, 0.5802], ["O", 0.2602, 0.5236, 0.2004], ["Mg", 0.5706, 0.3507, 0.3329], ["O", 0.9472, 0.9685, 0.1357], ["O", 0.5349, 0.8171, 0.0139], ["O", 0.439, 0.8238, 0.5873], ["O", 0.345, 0.3317, 0.5675], ["O", 0.9612, 0.2344, 0.7143], ["O", 0.4222, 0.3752, 0.2565], ["Mg", 0.5996, 0.4301, 0.9463], ["Mg", 0.738, 0.1973, 0.4031], ["O", 0.2357, 0.7149, 0.5825], ["O", 0.3686, 0.5481, 0.425], ["Mg", 0.3256, 0.2845, 0.3838], ["Mg", 0.0114, 0.9791, 0.9582], ["Mg", 0.2087, 0.2062, 0.9338], ["O", 0.6113, 0.2395, 0.9789], ["O", 0.4973, 0.2467, 0.4394], ["O", 0.7834, 0.5835, 0.5859], ["Mg", 0.1288, 0.4749, 0.2876], ["Mg", 0.8437, 0.3895, 0.5089], ["O", 0.6983, 0.0827, 0.5233], ["O", 0.1361, 0.4985, 0.609], ["O", 0.8421, 0.9854, 0.9195], ["O", 0.7861, 0.0491, 0.304], ["O", 0.8334, 0.2849, 0.8798], ["Mg", 0.4414, 0.688, 0.0684], ["O", 0.1884, 0.2637, 0.0992], ["Mg", 0.4484, 0.9349, 0.4671], ["Mg", 0.499, 0.1295, 0.3189], ["O", 0.2709, 0.111, 0.8014], ["Al", 0.7812, 0.7375, 0.3058], ["Al", 0.6128, 0.7227, 0.9254], ["O", 0.7314, 0.8376, 0.2022], ["O", 0.0492, 0.1438, 0.9344], ["Mg", 0.5091, 0.565, 0.7505], ["O", 0.1316, 0.1956, 0.575], ["O", 0.7543, 0.4796, 0.0923], ["Al", 0.9905, 0.159, 0.5783], ["O", 0.3548, 0.8705, 0.776], ["Al", 0.4003, 0.4789, 0.5573], ["Al", 0.2351, 0.5821, 0.0633], ["Mg", 0.0482, 0.8914, 0.5435], ["O", 0.9863, 0.4215, 0.2177], ["O", 0.3229, 0.4911, 0.987], ["Al", 0.8847, 0.0953, 0.1937], ["O", 0.5685, 0.5946, 0.9967], ["O", 0.9882, 0.7035, 0.5256], ["O", 0.5489, 0.7223, 0.7885], ["O", 0.0973, 0.5877, 0.0235], ["O", 0.8904, 0.5445, 0.8218], ["Mg", 0.8244, 0.8672, 0.0418]]}, "run_times": ["r²SCAN and HSE06 on the channel in our DFT code, 2 runs (3 to 12 atoms): 8 to 30 s each on 16 vCPUs (AMD EPYC, Intel Xeon).", "melt, quench and vibrations of the glass with PET-MAD, 6 runs (132 atoms): 1,480 to 3,333 s each on 4 vCPUs (AMD EPYC, Intel Xeon).", "r²SCAN relaxation of the glass in our DFT code, 6 runs (132 atoms): 103 to 296 s each on 16 vCPUs (AMD EPYC).", "levels of the glass in our DFT code, once with HSE06 and twice with dielectric-dependent PBE0, 6 runs (132 atoms): 271 to 443 s each on 16 vCPUs (AMD EPYC).", "melt and quench of the film with PET-MAD, 16 runs (155 atoms): 2,309 to 3,369 s each on 4 vCPUs (AMD EPYC).", "relaxation of the sheet on the film with PET-MAD and D3, 16 runs (191 atoms): 580 to 854 s each on 4 vCPUs (AMD EPYC).", "r²SCAN+rVV10 relaxation of the stack in our DFT code, 16 runs (191 atoms): 63 to 221 s each on 16 vCPUs (AMD EPYC, Intel Xeon)."]}